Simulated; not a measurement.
{"formula": "HfTiRuRh", "space_group": "F-43m", "property": "Mössbauer parameters", "of": {"nucleus": "99Ru"}, "method": {"name": "r²SCAN", "program": "dft", "known_error": "In our tests its isomer shifts missed 11 measured ones by 0.06 mm/s on average, of a range of 1.9."}, "notes": ["The parameters are for atoms at rest. Velocities are for the γ ray of 89.4 keV.", "The isomer shift is against Ru metal, from the density at the nucleus by a straight line that is fitted to the measured shifts of 11 sites. Four of those are complex ions, which we calculated in salts of our own choice.", "The values leave out spin–orbit coupling."], "values": {"sites": {"Ru": {"isomer_shift_mm_per_s": -0.01, "quadrupole_coupling_mm_per_s": 0}}}, "structure": {"cell": {"a": 6.326}, "sites": [["Hf", "4a", 0, 0, 0], ["Ti", "4b", 0.5, 0.5, 0.5], ["Ru", "4c", 0.25, 0.25, 0.25], ["Rh", "4d", 0.75, 0.75, 0.75]], "relaxed_in": "r²SCAN", "starting_structure": "a calculated one from the Alexandria database"}, "ground_state": {"method": "r²SCAN", "program": "dft", "energy_above_hull_meV_per_atom": 97, "magnetic_order": "none"}, "notes_on_the_results": {"notes": ["By Löwdin's projections, Ru's d orbitals hold 7.47 electrons. These counts move charge from anions to cations, so they compare only between sites with like neighbours, and to about 0.03 electron."]}, "run_times": {"this_property": ["r²SCAN single point with electric field gradients, 2 runs (4 atoms): 30 s (18×18×18 k-mesh) and 59 s (25×25×25 k-mesh) on 4 vCPUs (Intel Xeon).", "r²SCAN single point (4 atoms, 15×15×15 k-mesh): 24 s on 4 vCPUs (Intel Xeon).", "Together these used 7.5 vCPU-minutes."]}}